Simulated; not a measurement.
{"material": "amorphous Ta₁O₁.₅₂N₀.₆₅ on GaN", "family": "amorphous insulators on GaN and silicon carbide", "design": {"channel": "GaN", "host": "Ta", "guest": null, "share": 0.2, "nitrogen": 0.3}, "what": "one cell of amorphous Ta₁O₁.₅₂N₀.₆₅", "formula": "Ta31N21O46", "method": "Quenched from the melt with the learned potential PET-MAD, which also gave the vibrations, and relaxed with its cell in r²SCAN (our DFT code). The gap with vibrations is from one snapshot, so its difference from the gap at rest is noisy. A gap is at Γ. It passes over one filled level for every 20 anions, and up to as many empty ones that are spread over fewer than ten atoms. The optical permittivity is from r²SCAN in VASP.", "check_against_measurements": {"summary": "Barriers for holes were compared with 18 photoemission values from three groups, mostly of simple oxides on GaN. A change of insulator within one group's values was 0.63 eV off, against 1.03 eV for predicting no change, but among the metal oxides alone it was hardly better than predicting no change. Barriers for electrons failed the same check (1.6 eV off, no better than no change), and oxynitrides, the interface's own dipole and the other properties are unchecked.", "properties": {"barrier for holes": {"bar": "missed, with an error in a change of 0.63 eV, where 0.5 was allowed and predicting no change gives 1.03", "least_change_taken_as_resolved": "0.65 eV"}}, "failed": {"barrier for electrons": "an error in a change of 1.63 eV, against a bar of 0.50 and 1.60 for predicting no change"}}, "known_limit": "Against 12 measured cases on GaN and SiC, ten of this method's conduction edges were within about 0.8 eV, as often high as low. MgO's was about 3 eV too low, and that of an oxide of Al and Ti 1.5 eV too high. So a change in the barrier for electrons between insulators was no better than predicting none.", "caveats": ["By our own rule, a cell is partly crystallised if its cations' strongest Bragg peak is over half a perfect crystal's. Glassy ones have 0.15 to 0.4 of it, and some lie between.", "The hybrid's gaps of these glasses can miss those of real films by about 2 eV either way. Silica's is 9.9 eV against a measured 8.9 (Afanas'ev and Stesmans, 2000), and MgO's barriers on GaN are 2.3 eV for holes and 0.1 for electrons, against a measured 1.2 and 2.8 (Supardan and colleagues, 2019)."], "quench_ps": 13.8, "partly_crystallised": false, "density_g_cm3": 7.755, "optical_permittivity_zz": 5.229, "gap_ev": {"r2scan": 2.672, "hse06": 3.461, "dielectric_dependent_pbe0": 3.765, "dielectric_dependent_pbe0_with_vibrations": 3.575}, "cations": {"Ta": {"anions_around": 5.548, "median_bond_angstrom": 1.994}}, "largest_force_left_ev_angstrom": 0.043, "structure_from_learned_potential": {"lattice_angstrom": [[11.27, 0.0, 0.0], [0.0, 11.27, 0.0], [0.0, 0.0, 11.27]], "sites_fractional": [["O", 0.477, 0.786, 0.5857], ["Ta", 0.5232, 0.9073, 0.7694], ["N", 0.1032, 0.3068, 0.0754], ["O", 0.9945, 0.9886, 0.2929], ["Ta", 0.1663, 0.5163, 0.4146], ["O", 0.3405, 0.8772, 0.7509], ["N", 0.8469, 0.6994, 0.94], ["Ta", 0.8427, 0.7561, 0.7807], ["O", 0.7359, 0.9183, 0.0758], ["N", 0.2492, 0.5697, 0.5727], ["Ta", 0.1388, 0.5095, 0.7069], ["N", 0.177, 0.0999, 0.8685], ["O", 0.116, 0.8475, 0.9453], ["O", 0.029, 0.4845, 0.577], ["N", 0.9923, 0.708, 0.6762], ["Ta", 0.7656, 0.7396, 0.0812], ["Ta", 0.4061, 0.8837, 0.4549], ["Ta", 0.6848, 0.0364, 0.467], ["N", 0.2196, 0.6459, 0.8006], ["Ta", 0.4943, 0.3175, 0.0204], ["O", 0.6409, 0.5527, 0.8022], ["O", 0.8841, 0.421, 0.0903], ["O", 0.2519, 0.3913, 0.7181], ["Ta", 0.0484, 0.2762, 0.2449], ["N", 0.8889, 0.9188, 0.8053], ["O", 0.6302, 0.6309, 0.4865], ["O", 0.3581, 0.0141, 0.5593], ["O", 0.2532, 0.0519, 0.1135], ["N", 0.6772, 0.8038, 0.7293], ["O", 0.9436, 0.1383, 0.8103], ["O", 0.5474, 0.9438, 0.4053], ["N", 0.0977, 0.5898, 0.0412], ["Ta", 0.163, 0.9909, 0.2439], ["N", 0.8994, 0.2032, 0.2307], ["N", 0.67, 0.0557, 0.8407], ["N", 0.4336, 0.0757, 0.7832], ["O", 0.5941, 0.0163, 0.6306], ["O", 0.5083, 0.1405, 0.0356], ["O", 0.7677, 0.9967, 0.3244], ["Ta", 0.9801, 0.8115, 0.3352], ["Ta", 0.0935, 0.8257, 0.6099], ["Ta", 0.5585, 0.1894, 0.7259], ["Ta", 0.3422, 0.6973, 0.6788], ["N", 0.6104, 0.697, 0.0398], ["O", 0.7234, 0.2175, 0.6903], ["N", 0.2664, 0.5526, 0.2916], ["Ta", 0.3689, 0.4174, 0.5794], ["O", 0.4026, 0.1973, 0.3863], ["Ta", 0.8584, 0.0231, 0.1765], ["Ta", 0.0242, 0.997, 0.893], ["N", 0.987, 0.0352, 0.0517], ["O", 0.8212, 0.5009, 0.4376], ["O", 0.7678, 0.6319, 0.22], ["O", 0.3343, 0.6991, 0.0574], ["O", 0.7327, 0.1349, 0.1084], ["O", 0.4549, 0.5567, 0.6479], ["O", 0.8868, 0.8293, 0.1955], ["Ta", 0.279, 0.0457, 0.7266], ["Ta", 0.615, 0.656, 0.6575], ["O", 0.131, 0.8203, 0.2475], ["N", 0.6384, 0.1881, 0.4317], ["O", 0.3293, 0.278, 0.9732], ["Ta", 0.7714, 0.3091, 0.1557], ["O", 0.5402, 0.2911, 0.8511], ["O", 0.5218, 0.9056, 0.9403], ["O", 0.118, 0.9453, 0.7176], ["O", 0.4518, 0.4832, 0.9874], ["Ta", 0.8126, 0.0744, 0.7331], ["O", 0.0559, 0.6578, 0.4173], ["O", 0.2515, 0.795, 0.5565], ["O", 0.035, 0.4478, 0.8368], ["O", 0.211, 0.1575, 0.6107], ["O", 0.0491, 0.4158, 0.3332], ["O", 0.4756, 0.3098, 0.1896], ["Ta", 0.5383, 0.6106, 0.9188], ["N", 0.5271, 0.5749, 0.2517], ["Ta", 0.9051, 0.605, 0.5261], ["N", 0.1484, 0.1637, 0.3194], ["Ta", 0.6225, 0.0303, 0.9962], ["O", 0.4924, 0.4218, 0.452], ["O", 0.8259, 0.0331, 0.5702], ["O", 0.2511, 0.3632, 0.4692], ["O", 0.3881, 0.7751, 0.3263], ["N", 0.2736, 0.9771, 0.3672], ["Ta", 0.5394, 0.2991, 0.35], ["Ta", 0.2099, 0.1784, 0.0115], ["Ta", 0.1932, 0.7033, 0.9643], ["Ta", 0.0255, 0.4472, 0.0027], ["N", 0.4765, 0.7179, 0.7985], ["Ta", 0.6734, 0.5559, 0.3348], ["O", 0.0251, 0.8963, 0.4813], ["O", 0.7895, 0.6178, 0.6539], ["O", 0.4503, 0.278, 0.6286], ["O", 0.8565, 0.7407, 0.4326], ["Ta", 0.3841, 0.6478, 0.2206], ["O", 0.6622, 0.3445, 0.0338], ["Ta", 0.2672, 0.1363, 0.4501], ["N", 0.6886, 0.382, 0.2819]]}, "structure_after_r2scan": {"lattice_angstrom": [[11.496, 0.223, 0.154], [0.223, 11.197, 0.082], [0.154, 0.082, 11.053]], "sites_fractional": [["O", 0.4762, 0.7779, 0.5776], ["Ta", 0.5215, 0.9046, 0.7786], ["N", 0.0968, 0.3086, 0.0705], ["O", 0.9921, 0.9904, 0.2959], ["Ta", 0.1705, 0.5136, 0.4119], ["O", 0.347, 0.8788, 0.7504], ["N", 0.8573, 0.6896, 0.9383], ["Ta", 0.8482, 0.7508, 0.7779], ["O", 0.7399, 0.9162, 0.0787], ["N", 0.2485, 0.5746, 0.5687], ["Ta", 0.1312, 0.5255, 0.709], ["N", 0.1724, 0.1058, 0.8671], ["O", 0.1157, 0.85, 0.9478], ["O", 0.0372, 0.4835, 0.5736], ["N", 0.0031, 0.6937, 0.6813], ["Ta", 0.772, 0.7386, 0.0814], ["Ta", 0.4028, 0.8853, 0.4523], ["Ta", 0.6764, 0.0265, 0.463], ["N", 0.2218, 0.6573, 0.7985], ["Ta", 0.4947, 0.3181, 0.0191], ["O", 0.6409, 0.546, 0.8064], ["O", 0.8801, 0.4248, 0.0955], ["O", 0.248, 0.4039, 0.7293], ["Ta", 0.0408, 0.2807, 0.2436], ["N", 0.8992, 0.9122, 0.7918], ["O", 0.6335, 0.6185, 0.4929], ["O", 0.3603, 0.0224, 0.557], ["O", 0.2459, 0.0492, 0.1101], ["N", 0.6784, 0.7993, 0.7321], ["O", 0.9371, 0.1357, 0.797], ["O", 0.5433, 0.9398, 0.3997], ["N", 0.1002, 0.5902, 0.0448], ["Ta", 0.1619, 0.9926, 0.2489], ["N", 0.8967, 0.2034, 0.2306], ["N", 0.6726, 0.0548, 0.8418], ["N", 0.4313, 0.0746, 0.7896], ["O", 0.5875, 0.0106, 0.6329], ["O", 0.5126, 0.1409, 0.047], ["O", 0.7646, 0.9843, 0.3217], ["Ta", 0.9826, 0.813, 0.3358], ["Ta", 0.0967, 0.8228, 0.619], ["Ta", 0.5564, 0.1832, 0.7209], ["Ta", 0.346, 0.697, 0.6758], ["N", 0.6225, 0.6974, 0.0355], ["O", 0.7166, 0.2121, 0.6786], ["N", 0.2739, 0.5496, 0.2884], ["Ta", 0.3619, 0.4199, 0.5893], ["O", 0.3994, 0.1989, 0.3798], ["Ta", 0.8611, 0.0266, 0.177], ["Ta", 0.0245, 0.0016, 0.8825], ["N", 0.9759, 0.0319, 0.0429], ["O", 0.8298, 0.5005, 0.4309], ["O", 0.767, 0.6332, 0.223], ["O", 0.3391, 0.7018, 0.0516], ["O", 0.7349, 0.1372, 0.1065], ["O", 0.4527, 0.551, 0.6561], ["O", 0.898, 0.823, 0.1919], ["Ta", 0.2826, 0.0482, 0.7277], ["Ta", 0.6174, 0.6527, 0.6645], ["O", 0.136, 0.8232, 0.2478], ["N", 0.6296, 0.1808, 0.4297], ["O", 0.3327, 0.2778, 0.9765], ["Ta", 0.7686, 0.3096, 0.1526], ["O", 0.541, 0.2855, 0.8492], ["O", 0.525, 0.9071, 0.9499], ["O", 0.1287, 0.9461, 0.7208], ["O", 0.4494, 0.486, 0.9916], ["Ta", 0.8095, 0.07, 0.7259], ["O", 0.0553, 0.6548, 0.4092], ["O", 0.2541, 0.8013, 0.5572], ["O", 0.0288, 0.4534, 0.8352], ["O", 0.2077, 0.1635, 0.6142], ["O", 0.0545, 0.4213, 0.3282], ["O", 0.4739, 0.3204, 0.1911], ["Ta", 0.539, 0.6119, 0.9258], ["N", 0.5304, 0.58, 0.2537], ["Ta", 0.9081, 0.6001, 0.5208], ["N", 0.1429, 0.1694, 0.3186], ["Ta", 0.6261, 0.029, 0.0018], ["O", 0.483, 0.4214, 0.4558], ["O", 0.8156, 0.0212, 0.5634], ["O", 0.2515, 0.3602, 0.4733], ["O", 0.3827, 0.779, 0.3215], ["N", 0.2713, 0.984, 0.37], ["Ta", 0.533, 0.3005, 0.3512], ["Ta", 0.2113, 0.1837, 0.0088], ["Ta", 0.1943, 0.7056, 0.9683], ["Ta", 0.0193, 0.4568, 0.0031], ["N", 0.4793, 0.7181, 0.7997], ["Ta", 0.6722, 0.5516, 0.3353], ["O", 0.0288, 0.8926, 0.489], ["O", 0.796, 0.6173, 0.6552], ["O", 0.4412, 0.2733, 0.6333], ["O", 0.8602, 0.7461, 0.4379], ["Ta", 0.3859, 0.6495, 0.2181], ["O", 0.6582, 0.3506, 0.0328], ["Ta", 0.2646, 0.1478, 0.4507], ["N", 0.6849, 0.3789, 0.2854]]}, "run_times": ["r²SCAN and HSE06 on the channel's crystal in our DFT code (4 atoms): 11 s on 16 vCPUs (Intel Xeon).", "melt, quench and vibrations of the glass with PET-MAD, 6 runs (98 atoms): 1,614 to 2,679 s each on 4 vCPUs (AMD EPYC).", "r²SCAN relaxation of the glass in our DFT code, 6 runs (98 atoms): 198 to 735 s each on 16 vCPUs (AMD EPYC, Intel Xeon).", "levels of the glass in our DFT code, once with HSE06 and twice with dielectric-dependent PBE0, 6 runs (98 atoms): 195 to 745 s each on 16 vCPUs (AMD EPYC, Intel Xeon).", "melt and quench of the insulator on the channel with PET-MAD, 10 runs (284 atoms): 784 to 1,603 s each on 16 vCPUs (AMD EPYC, Intel Xeon).", "r²SCAN relaxation of the stack in our DFT code, 10 runs (374 atoms): 345 to 766 s each on 16 vCPUs (AMD EPYC)."]}